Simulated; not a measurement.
{"property": "migration barrier of a dopant or an impurity", "host": "Ir", "host_structure": "fcc", "guest": "Ti", "defect": "Ti on a site of Ir, paired with a vacancy of Ir", "definition": "The highest point of the lowest path that was found on which the guest can travel without end in at least one direction, counted from the defect's lowest form (a form is a relaxed local minimum). As for diffusion in equilibrium, the path needn't pass through that form, though a guest that starts there has to get out of it first. Only paths on which the vacancy stays within 3.9 Å of the guest's site count, so the path has any way that the vacancy needs round the guest as well as their exchange. It leaves out the energy to form the vacancy.", "method": "Plane-wave PAW DFT in our DFT code, on the host's r²SCAN lattice, with the supercell fixed and all atoms free. Forms were relaxed from many starts and joined by climbing-image elastic bands, in r²SCAN at 420 eV, in 108 sites with 2×2×2 k-points. In all it took 7 relaxations and 9 bands in r²SCAN. r²SCAN's barrier is from single points on the deciding structures, at 520 eV with 4×4×4 k-points. It has no spin polarisation. There is no zero-point, thermal, spin–orbit or added dispersion term.", "known_errors": "r²SCAN missed 10 measured activation energies of solutes in Cu and Al by 0.23 eV on average (at worst 0.56 too low). No other host was checked. The search can miss a lower form or path. A second one, with other random starts and twice the effort, moved 3 of 97 barriers by over 0.1 eV. VASP, on the same structures, came within 0.02 eV of 18 r²SCAN barriers of closed-shell defects in hosts with a gap, on average, and 0.11 at worst.", "migration_barrier_eV": {"r2SCAN": 2.64}, "r2SCAN_barrier_is_for_travel": "in all three dimensions", "highest_hop_in_which_the_guest_moves": {"top_over_the_lowest_form_eV": {"r2SCAN": 1.57}, "top_over_its_own_lower_end_in_r2SCAN_as_relaxed_eV": 1.53}, "diffusion_by_thermal_vacancies": {"about": "The activation energy is the formation energy, less the binding (positive if they attract), plus the migration barrier, all in r²SCAN.", "r2SCAN_vacancy_formation_eV": 1.58, "r2SCAN_binding_of_the_lowest_pair_eV": -0.22, "r2SCAN_activation_energy_eV": 4.45}, "directions": {"about": "These are r²SCAN's as relaxed, and those by extent count from form A. Directions and planes are in the conventional cell, and stand for their equivalents, which together may span more dimensions than one path does. All but the lowest had a lighter search, and so are upper bounds.", "r2SCAN_barriers_by_extent_of_travel_eV": {"in all three dimensions": 2.76}}, "path": {"about": "Structures and energies here are r²SCAN's as relaxed, before the final single points, and energies count from form A. A letter stands for all of a form's copies by symmetry, and a hop may be taken either way. Up to five of the lowest forms are listed, with those on the path. Other atoms than those named may lie well off their sites.", "forms": {"A": {"r2SCAN_energy_eV": 0.0, "is": "Ti on a site of Ir, with a site of Ir empty 2.7 Å from its own. Nearest to the guest are 11 Ir at 2.66 to 2.79 Å."}, "B": {"r2SCAN_energy_eV": 0.04, "is": "Ti on a site of Ir, with a site of Ir empty 3.8 Å from its own. Nearest to the guest are 12 Ir at 2.70 to 2.72 Å."}}, "hops": [{"hop": 1, "between": ["A", "B"], "largest_moves": "Ir by 2.6 Å", "r2SCAN_energies_along_it_eV": [0.0, 0.49, 2.1, 2.76, 2.35, 1.32, 0.53, 0.04], "is_the_highest": true}, {"hop": 2, "between": ["A", "A"], "largest_moves": "Ti by 2.5 Å", "r2SCAN_energies_along_it_eV": [0.0, 0.4, 1.18, 1.53, 1.17, 0.35, 0.0]}], "a_sequence_of_hops_that_repeats": [1, 1, 2], "at_the_highest_saddle": "Nearest to the guest are 11 Ir at 2.67 to 2.79 Å and at least 1 Ir at 3.00 Å."}, "r2SCAN_as_relaxed_by_sites_in_the_supercell_eV": {"108": 2.76}, "structures": {"about": "The cells are the host's r²SCAN ones. The atoms are those within 4.5 Å of the guest, in Å from it, as r²SCAN relaxed them. The saddle needn't lie beside the lowest form.", "space_group": "Fm-3m (225)", "conventional_cell_ang": [[3.844, 0.0, 0.0], [0.0, 3.844, 0.0], [0.0, 0.0, 3.844]], "supercell_ang": [[0.0, 0.0, 11.533], [11.533, 0.0, 0.0], [0.0, 11.533, 0.0]], "lowest_form": ["Ti 0.00 0.00 0.00", "Ir 1.85 -0.05 1.92", "Ir -0.05 1.85 1.92", "Ir -0.05 1.85 -1.92", "Ir 1.85 -0.05 -1.92", "Ir -1.96 1.85 0.00", "Ir 1.85 -1.96 0.00", "Ir -0.07 -1.98 1.91", "Ir -1.98 -0.07 1.91", "Ir -1.98 -0.07 -1.91", "Ir -0.07 -1.98 -1.91", "Ir -1.97 -1.97 0.00", "Ir -0.04 3.74 0.00", "Ir 3.74 -0.04 0.00", "Ir -0.07 -0.07 3.83", "Ir -0.07 -0.07 -3.83", "Ir -0.06 -3.90 0.00", "Ir -3.90 -0.07 0.00"], "highest_saddle": ["Ti 0.00 0.00 0.00", "Ir 1.85 -0.06 -1.92", "Ir 1.85 -0.06 1.92", "Ir -1.89 1.90 0.00", "Ir 1.85 -1.96 0.00", "Ir -0.09 1.82 2.03", "Ir -0.09 1.82 -2.03", "Ir -1.97 -0.06 1.91", "Ir -1.97 -0.06 -1.91", "Ir -0.07 -1.98 1.90", "Ir -0.07 -1.98 -1.90", "Ir -1.98 -1.97 0.00", "Ir 0.98 2.84 0.00", "Ir 3.74 -0.05 0.00", "Ir -0.07 -0.08 3.85", "Ir -0.07 -0.08 -3.85", "Ir -3.89 -0.06 0.00", "Ir -0.07 -3.93 0.00"]}, "warnings_in_any_run_including_those_set_aside": {"cutoff_below_recommended": "The cutoff of 420 eV is below the recommended 500 eV."}, "run_times": ["a stretch of the search, which is many r²SCAN relaxations and elastic bands, in our DFT code, 2 runs (107 atoms): 2,404 to 6,557 s each on 16 vCPUs (AMD EPYC).", "r²SCAN single point, at the higher cutoff and on the finer mesh, in our DFT code, 5 runs (107 atoms): 321 to 486 s each on 16 vCPUs (AMD EPYC).", "r²SCAN relaxation and single point of a cell without the pair, in our DFT code, 3 runs (107 to 108 atoms): 458 to 623 s each on 16 vCPUs (AMD EPYC)."]}